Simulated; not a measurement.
{"step": "CH2CH* + O* → CH2C* + OH*", "face": "Ir(100)", "about": "Part of a network of reactions for the thermal atomic layer deposition of Ir on itself. The slab was cut from the crystal at rev-vdW-DF2's lattice (a = 3.859 Å), and is 7.7 Å thick, with its lowest 60% of atoms held. In rev-vdW-DF2 its surface energy is 22% above that of the lowest face that was tried, (111). In rev-vdW-DF2's tests of this slab with Cl, CO and an adatom, a finer k-mesh than the energies' moved an energy of adsorption by up to 0.009 eV (0.5%), a wider cell (where the site was the same) by 0.02 eV (0.9%), and more held layers by 0.06 eV (3.3%), where the percentages are of those energies' mean size. This face is as it was cut. A real clean Ir(100) takes on a denser, nearly hexagonal top layer, which many adsorbates undo, and which wasn't calculated.", "method": "Plane-wave PAW DFT in our DFT code. rev-vdW-DF2 made the structures and vibrations, from starts that learned potentials proposed, and r²SCAN+rVV10, optB88-vdW and RPBE are single points on those structures. optB88-vdW is close kin to rev-vdW-DF2, so their agreement shows little, and RPBE has no dispersion, so it binds large fragments too weakly. A star marks what is adsorbed. Each fragment is alone in its cell on a clean face, where a film that grows is crowded and rough. Energies are electronic, with no zero-point energy unless they say so. The slab is Ir80, with its lowest 48 atoms held, in a cell of 1.19 nm² by 25 Å, with a dipole correction. Its k-mesh is 2×2 shifted for structures and 3×3 shifted for energies, which are extrapolated from a Gaussian smearing of 0.2 eV. Each energy had a search for lower electronic states. rev-vdW-DF2's also tested for a magnet, and the other methods have spin only where it found one. Wavenumbers are with the slab held still, so by the reduced mass the stretch of a bond to one of its atoms is too low, by up to about half where that atom is much the lighter. Reactants and products are each at their lowest found, and apart, from runs that aren't among those timed here. Atoms count as bonded within 1.22 times the sum of their covalent radii plus 0.1 Å, and hollows of different stacking aren't told apart.", "search": "The learned potential PET-MAD began 18 scans and 40 guesses with the bonds half made, and refined the lowest, which it also tried at 24 other places. Another learned potential climbed from 32 copies of the lowest tops. DFT tried 2 of the lowest paths, and a lower one may exist. Moves between sites and conformers are taken to be faster than the step. One calculator jumped between all these structures, which is the likely cause of any warning on its trajectory's energy.", "known_errors": ["Against 15 barriers of small molecules on Ru, Rh, Ir and NiAl, derived from measurements (three are those of functionals that match molecular beams, one of them RPBE), the mean absolute error was 0.41 eV (46% of the mean size) in rev-vdW-DF2, 0.50 (55%) in r²SCAN+rVV10, 0.35 (39%) in optB88-vdW and 0.16 (18%) in RPBE. On average rev-vdW-DF2 put the 7 from the gas 0.56 eV (77%) too low, the 5 splittings on the surface 0.29 eV (31%) too low and the 3 recombinations 0.28 eV (22%) too high. In rev-vdW-DF2, 29 differences between them of over 0.2 eV (0.87 on average) were 58% off, and 86% had the right sign. So rev-vdW-DF2 missed our pass mark (0.2 eV and 25%, with differences under 50% off and 85% right in sign). RPBE met it. Trends between faces are barely tested. No measured case had a halogen, a precursor or a large ligand, or was on Mo or a silicide.", "A random 162 steps were searched again on PET-MAD alone, about three times as hard and from another seed. In rev-vdW-DF2 its top was over 0.1 eV lower (about 14% of a typical barrier) in 24, and that much higher in 11. Only 10 of the lower ones were converged saddles that lead to the products, and those were at most 0.5 eV lower.", "As a test of the program alone, VASP made r²SCAN+rVV10 single points on the same structures for 1099 steps of smaller fragments without spin. Its barriers differed from our DFT code's by a mean 0.004 eV (0.6% of their mean size), and by at most 0.03."], "outcome": "The top is a saddle that was converged on DFT's forces, with a negative curvature along its mode. DFT relaxations from its two sides gave the structures before and after it. Those could stop at 0.05 eV/Å, so either may be a shelf and no true minimum.", "top_above_the_reactants_eV": {"rev-vdW-DF2": 0.78, "r²SCAN+rVV10": 0.82, "optB88-vdW": 0.74, "RPBE": 0.75, "range": "0.08 eV, 10% of their mean size (0.08 eV without RPBE)"}, "reaction_energy_eV": {"rev-vdW-DF2": -0.24, "r²SCAN+rVV10": -0.3, "optB88-vdW": -0.24, "RPBE": -0.33, "range": "0.09 eV, 32% of their mean size (0.06 eV without RPBE)", "signs": "agree"}, "rates": {"about": "By transition-state theory, at kT/h over the highest in free energy of the top and the two sides, with no tunnelling, diffusion or count of equivalent paths. Where two fragments meet, a constant is per site, and is to be multiplied by both coverages. The adsorbate's atoms vibrate harmonically on a rigid slab, with imaginary modes and those under 50 cm⁻¹ raised to that, which understates the entropy of what is loosely bound.", "°C": [200, 300, 400], "forward": {"rev-vdW-DF2_zero_point_change_to_the_top_eV": -0.04, "rev-vdW-DF2_prefactor_over_the_top_at_300_°C_per_s": "9.2e+12", "log10_rate_constant_per_s": {"rev-vdW-DF2": [5.1, 6.5, 7.5], "r²SCAN+rVV10": [4.6, 6.1, 7.2], "optB88-vdW": [5.5, 6.8, 7.8], "RPBE": [5.4, 6.8, 7.7], "range": [0.9, 0.7, 0.6], "range_without_RPBE": [0.9, 0.7, 0.6]}}, "backward": {"rev-vdW-DF2_zero_point_change_to_the_top_eV": -0.14, "rev-vdW-DF2_prefactor_over_the_top_at_300_°C_per_s": "3.7e+12", "log10_rate_constant_per_s": {"rev-vdW-DF2": [3.2, 4.8, 6.0], "r²SCAN+rVV10": [2.1, 3.9, 5.2], "optB88-vdW": [3.6, 5.2, 6.3], "RPBE": [2.6, 4.4, 5.6], "range": [1.5, 1.3, 1.1], "range_without_RPBE": [1.5, 1.3, 1.1]}}}, "in_rev-vdW-DF2": {"apart": {"CH2CH*": "C to 2 Ir (×2); H to 1 Ir", "O*": "O to 2 Ir", "CH2C*": "C to 4 Ir; C to 1 Ir", "OH*": "O to 2 Ir"}, "along_the_path": {"before": {"eV_against_the_top_on_the_structures_mesh": -0.65, "parting_C1–H2_Å": 1.1, "forming_H2–O6_Å": 2.34, "bonded": "C to 2 Ir (×2); O to 2 Ir"}, "top": {"eV_against_the_top_on_the_structures_mesh": 0.0, "parting_C1–H2_Å": 1.37, "forming_H2–O6_Å": 1.2, "bonded": "C to 2 Ir; C to 1 Ir; O to 2 Ir"}, "after": {"eV_against_the_top_on_the_structures_mesh": -0.48, "parting_C1–H2_Å": 2.34, "forming_H2–O6_Å": 0.98, "bonded": "C to 2 Ir; C to 1 Ir; O to 2 Ir"}}, "at_the_top": {"bonds_to_the_slab_Å": {"C1–Ir(s)": [1.95, 2.12], "C3–Ir(s)": [2.22], "O6–Ir(s)": [2.02, 2.03]}, "own_bonds_Å": {"C1–H2": 1.37, "C1–C3": 1.41, "C3–H4": 1.1, "C3–H5": 1.09, "H2–O6": 1.2}, "bader_charge_e": -0.8, "bader_charges_e": {"C1": -0.41, "H2": 0.41, "C3": -0.1, "H4": 0.06, "H5": 0.07, "O6": -0.83}, "work_function_eV": {"clean": 5.81, "with_it": 5.51}, "d_band_centre_of_the_bonded_atoms_when_clean_eV": -2.02, "largest_move_of_a_slab_atom_Å": 0.16, "wavenumbers_cm-1": "1296i 136 256 306 360 389 464 527 605 668 893 946 1143 1236 1262 1389 2882 3046", "structure_Å": "C1 0.00 0.00 1.55; H2 0.01 1.35 1.78; C3 1.00 -0.77 2.17; H4 0.86 -1.86 2.27; H5 1.66 -0.32 2.92; O6 0.09 2.52 1.50; Ir(s) -1.31 -0.14 0.11; Ir(s) 1.57 -0.13 0.12; Ir(s) -1.33 2.68 0.07; Ir(s) 1.53 2.66 0.08"}}, "run_times": ["a search for a fragment's poses with the learned potential PET-MAD (85 atoms): 226 s on 16 vCPUs (Intel Xeon).", "a search for a step's saddles with the learned potential PET-MAD (86 atoms): 1,910 s on 16 vCPUs (AMD EPYC).", "rev-vdW-DF2 search for a saddle and its ends in our DFT code, with the learned potential PET-MAD choosing the steps (86 atoms): 767 s on 16 vCPUs (AMD EPYC).", "rev-vdW-DF2 relaxation of a slab in our DFT code (80 atoms): 58 s on 16 vCPUs (Intel Xeon).", "rev-vdW-DF2 single point on a slab in our DFT code, with a search for lower electronic states, 3 runs (80 to 86 atoms): 29 to 641 s each on 16 vCPUs (AMD EPYC).", "r²SCAN+rVV10 single point on a slab in our DFT code, with a search for lower electronic states, 2 runs (80 to 86 atoms): 193 to 224 s each on 16 vCPUs (AMD EPYC).", "optB88-vdW single point on a slab in our DFT code, with a search for lower electronic states, 2 runs (80 to 86 atoms): 49 to 117 s each on 16 vCPUs (AMD EPYC).", "RPBE single point on a slab in our DFT code, with a search for lower electronic states, 2 runs (80 to 86 atoms): 56 to 98 s each on 16 vCPUs (AMD EPYC).", "searches for saddles and their ends with a learned potential, and not DFT (86 atoms): 10 s on one shared H100.", "rev-vdW-DF2 force constants of an adsorbate by finite differences in our DFT code (86 atoms): 974 s on 16 vCPUs (AMD EPYC)."]}